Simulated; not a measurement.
{"formula": "BaMg2PtSi", "space_group": "I4mm", "property": "plasma frequency and Fermi velocity", "method": {"name": "r²SCAN", "program": "The DFT code and BoltzTraP2 26.3.1", "known_error": "In our tests on 28 metals, its plasma frequencies missed the measured ones by 13% in the median and were mostly too high, most of all in the magnets Fe and FeSn, at 1.7 and 2.6 times the measured."}, "notes": ["BoltzTraP2 interpolated the bands from 153 irreducible k-points. The sums over the Fermi surface are at 300 K, without spin–orbit coupling. The plasma frequency is Drude's, unscreened. All electrons are taken to have one mean free path λ, which isn't calculated. Correlations that make electrons heavier are left out."], "structure": {"cell": {"a": 4.573, "c": 11.212}, "sites": [["Ba", "2a", 0, 0, 0], ["Mg", "4b", 0, 0.5, 0.2472], ["Pt", "2a", 0, 0, 0.3885], ["Si", "2a", 0, 0, 0.6056]], "relaxed_in": "r²SCAN", "starting_structure": "a calculated one from the Open Quantum Materials Database"}, "values": {"plasma_frequency_eV": 3.95, "rms_fermi_velocity_1e5_m_per_s": 5.95, "resistivity_times_mean_free_path_1e-16_ohm_m2": 22.0, "lowest_plasma_frequency_eV": 2.95, "highest_plasma_frequency_eV": 5.44, "resistivity_times_mean_free_path_along_best_axis_1e-16_ohm_m2": 13.9, "resistivity_times_mean_free_path_along_worst_axis_1e-16_ohm_m2": 31.1}, "ground_state": {"method": "r²SCAN", "program": "dft", "energy_above_hull_meV_per_atom": 92, "magnetic_order": "none"}, "notes_on_the_results": {"notes": ["The plasma frequency is 2.95 eV in the ab plane and 5.44 along c, with a root mean square of 3.95. On their own k-mesh, these sums have 0.40 states per eV and atom at the Fermi level.", "The resistivity times λ is 31.1 × 10⁻¹⁶ Ω m² in the ab plane and 13.9 along c, with a harmonic mean of 22.0."]}, "run_times": {"this_property": ["r²SCAN single point with band energies, 3 runs (5 atoms, 400 k-points): from 12 s (bands at 66 k-points) to 31 s (bands at 320 k-points) on 4 vCPUs, summing to 64 s.", "BoltzTraP2, band interpolation and Boltzmann transport, 2 runs (5 atoms, 4 bands): 6 s (66 irreducible k-points) and 7 s (153 irreducible k-points) on 4 vCPUs (AMD EPYC).", "Together these used 5.1 vCPU-minutes."]}}